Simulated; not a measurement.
{"formula": "BaMg2Pt2", "space_group": "I4/mmm", "property": "surface energy and work function", "of": {"face": "(1 0 1)", "terminations": ["Ba, with Mg at 1.03 Å beneath it as cut", "Mg, with Pt at 0.55 Å beneath it as cut"]}, "method": {"name": "r²SCAN on a slab", "program": "dft", "known_error": "In our r²SCAN tests, work functions were 0.2 eV too low on average and up to 0.7 (37 faces of 16 crystals), and five elements' mean surface energies within 21% of measurement; compounds' are untested."}, "notes": ["The surface stress is rough: in our test on one face of a metal, it went from 0.8 to 1.9 N/m with the mesh and the thickness.", "The cut breaks 14.4 Ba–Mg (3.70 Å), 14.4 Ba–Pt (3.38 Å), 7.2 Mg–Mg (3.09 Å) and 7.2 Mg–Pt (2.71 Å) bonds per nm², for the two new faces together.", "The slab's two sides differ, so its energy and stress are their means, and any pair of numbers is in the order of the terminations.", "The slab is bare and stoichiometric. A learned potential (PET-OMat) chose its cut and starting positions, from which r²SCAN relaxed it, with its middle held. A reconstruction may have been missed, and no other thickness was tried.", "The values leave out spin–orbit coupling."], "values": {"mean_surface_energy_J_per_m2": 0.99, "work_function_eV": [2.04, 3.67], "mean_tensile_surface_stress_averaged_over_directions_N_per_m": 0.8, "outer_atoms_move_out_from_slab_middle_A": [{"Ba": -0.15}, {"Mg": -0.17}]}, "structure": {"cell": {"a": 4.367, "c": 11.923}, "sites": [["Ba", "2a", 0, 0, 0], ["Mg", "4d", 0, 0.5, 0.25], ["Pt", "4e", 0, 0, 0.385]], "relaxed_in": "r²SCAN", "starting_structure": "a calculated one from the Open Quantum Materials Database", "slab": {"atoms": 20, "thickness_A": 16.4, "surface_cell": {"a": 4.37, "b": 6.71, "gamma": 109.0}}}, "ground_state": {"method": "r²SCAN", "program": "dft", "energy_above_hull_meV_per_atom": 0, "magnetic_order": "none"}, "notes_on_the_results": {"notes": ["Another cut of this face gives 0.94 J/m²."]}, "run_times": {"this_property": ["The learned potential PET-OMat, first guess at the structure, which DFT may not use (5 atoms): 9 s on 4 vCPUs (AMD EPYC).", "The learned potential PET-OMat, screening and relaxations of candidate slabs, 3 runs (at most 112 atoms): from 29 s (1 face) to 2.5 min (12 faces) on 16 vCPUs, summing to 3.5 min.", "r²SCAN relaxation in a fixed cell, 5 runs (cell with vacuum): from 11 s (15 atoms, 81 k-points, 4 steps) to 59 s (40 atoms, 30 k-points, 5 steps) on 16 vCPUs, summing to 2.8 min.", "r²SCAN single point, 7 runs: from 15 s (15 atoms, 169 k-points, cell with vacuum) to 64 s (25 atoms, 78 k-points, cell with vacuum) on 16 vCPUs, summing to 5.5 min.", "r²SCAN single point, 3 runs (5 atoms): from 35 s (1,794 k-points) to 82 s (2,704 k-points) on 4 vCPUs, summing to 2.9 min.", "Together these used 3.3 vCPU-hours.", "These runs were for 5 cuts of its faces together."]}}